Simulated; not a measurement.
{"formula": "Sb2SeS2", "space_group": "Pnma", "property": "point defect", "of": {"defect": "Se vacancy"}, "method": {"name": "r²SCAN+rVV10 supercell at one k-point, searched from several starting structures in PBEsol, corrected for its size, and set against HSE06's band edges", "program": "VASP 6.6.1, with our DFT code for the band edges and the permittivity, and pydefect 0.10.1 for the correction", "known_error": "Seven anion vacancies' levels were 0.6 eV from measured ones on average; formation energies were 0.5 eV off for Schottky and Frenkel pairs, nearly all in halides, and a like calculation of neutral oxygen vacancies was 0.8 eV off."}, "notes": ["Charges from +2 to 0 were calculated, in a supercell of 60 atoms whose images lie 10.3 Å apart. There, at one mean-value k-point, away from Γ, VASP relaxed seven defect structures with PBEsol, and then, with r²SCAN+rVV10, the best at each charge that the defect held. A relaxation stops, often at its first step in the second functional, once it is predicted to gain under 4 meV more in the first or 8 meV in the second, and that gain is counted. One that runs out of steps may have up to 50 meV left. The size correction (after Kumagai and Oba) uses a static permittivity taken as 24 to over 200 by axis. In our DFT code's perturbation theory with r²SCAN a polar vibration is imaginary, at 111i cm⁻¹, so the crystal has no static permittivity of its own, and that vibration is taken as real and very soft.", "The remaining notes are on the crystal's structure and ground state.", "Without spin–orbit coupling, a narrow gap in r²SCAN+rVV10 of a compound of Sb, Te, Hg or Tl can be too wide as well as too narrow."], "caution": "Some of these results are doubtful; see the notes after them.", "values": {"host_band_gap_eV": 0.74, "stable_charges": [2, 0], "further_charges_may_be_stable": true, "transition_levels": [{"charges": "+2/0", "above_valence_band_eV": 0.17, "below_conduction_band_eV": 0.57}], "formation_energy_with_fermi_level_at_valence_band_top_eV": {"+2": 0.59, "+1": 0.91, "0": 0.93}, "formation_energy_with_fermi_level_in_mid_gap_eV": 0.93, "growth_for_these_energies": {"favours_the_defect": "most", "chemical_potentials_from_elements_at_0_K_eV": {"Se": -0.48}, "in_equilibrium_with": ["the phases into which the crystal would decompose, in its place", "elemental Sb", "solid Sb₂Se₃ from the Materials Project"]}, "opposite_growth": {"chemical_potentials_from_elements_at_0_K_eV": {"Se": -0.01}, "in_equilibrium_with": ["the phases into which the crystal would decompose, in its place", "solid Sb₂Se₃ from the Materials Project", "solid SbSe₂ (structure by analogy)"], "adds_to_formation_energy_eV": 0.47}, "capture_of_a_carrier": {"charge_before": 2, "captures": "electron", "zero_phonon_line_eV": 0.41, "relaxation_energy_eV": 0.47, "mean_phonon_energy_meV": 12, "huang_rhys_factor": 38.9, "classical_barrier_to_nonradiative_capture_eV": 0.0, "emission_peak_if_radiative_eV": null, "emission_width_at_300_K_eV": null}}, "structure": {"cell": {"a": 8.658, "b": 5.49, "c": 11.823}, "sites": [["Sb", "4c", 0.138, 0.25, 0.2345], ["Sb", "4c", 0.1504, 0.25, 0.9054], ["Se", "4c", 0.3411, 0.25, 0.0732], ["S", "4c", 0.3635, 0.25, 0.7662], ["S", "4c", 0.4018, 0.25, 0.3962]], "relaxed_in": "r²SCAN+rVV10", "starting_structure": "a calculated one from the Alexandria database"}, "ground_state": {"method": "r²SCAN+rVV10", "program": "our DFT code", "energy_above_hull_meV_per_atom": 89, "magnetic_order": "none"}, "notes_on_the_results": {"notes": ["By its imaginary polar vibration the perfect crystal would distort at 0 K, and these numbers are for the undistorted form.", "Aligned by the mean electrostatic potential, HSE06's valence-band top lies 0.12 eV below r²SCAN+rVV10's, and its conduction-band bottom 0.09 eV above r²SCAN+rVV10's, whose gap is 0.52 eV with the supercell's settings. These values leave out spin–orbit coupling, which narrows the ground state's gap by 0.02 eV. Unless it is said below, a deep level stays put while those edges move, so its depth changes by that edge's shift.", "The level (+2/0) takes more than one electron at once (negative U), and there the charge +1 lies 0.16 eV higher.", "At a charge of +2, its 2 nearest Sb (at first 2.59 Å away) move by 0.4 to 0.7 Å outwards. At a charge of 0, its 2 nearest Sb (at first 2.59 Å away) move by 0.1 to 0.5 Å inwards.", "These energies put the crystal 89 meV per atom above its competing phases of other formulas, so it is taken as level with them, which narrows the chemical potentials' range or fixes them.", "At a charge of +2 the defect can capture an electron from the conduction-band bottom, which frees 0.41 eV. The atoms then move, by 11.7 amu^½ Å in mass-weighted distance, and give 0.47 eV to phonons, which is more than that, so it gives off no light. Of that relaxation, 0.02 eV is the correction for the cell's size, mostly for the ions' polarisation beyond it. The motion and its forces are only those within the cell. By the forces that set off that motion, the phonons' mean energy is 12 meV, and so the Huang–Rhys factor is 39. The two states' parabolas cross 0.00 eV up, which is the classical barrier to capture without light. Any error in HSE06's gap passes into these energies. This capture is at the level (+2/+1), 0.32 eV above the valence-band top and 0.41 eV below the conduction-band bottom. That isn't among the levels above, since the state at a charge of +1 misses being stable by 0.16 eV where it comes nearest. In that state, with one unpaired electron and 59% of the atoms' spin on one Sb, its 2 nearest Sb (at first 2.59 Å away) move by up to 0.3 Å outwards and 0.3 Å inwards. Stiff modes rule the phonons' mean energy, so the Huang–Rhys factor is a lower bound. In our tests in GaN, this method's emission peaks were 0.15 to 0.9 eV too low.", "No run was made at a negative charge, since the search stops where PBEsol shows no level of the defect's own for more electrons, so such a state isn't ruled out. That near the valence-band top, and at so high a charge, (+2/0) may not lie in the gap at all, given the error of the correction for the cell's size.", "No growth is in equilibrium with so unstable a crystal. Its own atoms' chemical potentials are on average 0.09 eV higher than those that are used, and one element's may be many times that, which would shift the formation energies, but not the levels.", "The remaining notes are on the crystal's structure and ground state.", "Another structure of this formula, one built by analogy with a form of Sb₂Te₂Se, in space group R-3m, whose strongest bonds, judged by their lengths, form layers, lies 13 meV per atom below the crystal."]}, "run_times": {"this_property": ["Our DFT code, r²SCAN single point (20 atoms, 24 k-points): 18 s on 4 vCPUs (Intel Xeon 6975P-C).", "Our DFT code, r²SCAN single point (20 atoms, 80 k-points): 13 s on 16 vCPUs (AMD EPYC).", "Our DFT code, r²SCAN single point with band energies (20 atoms, 54 k-points, bands at 79 k-points): 18 s on 16 vCPUs (AMD EPYC).", "Our DFT code, r²SCAN single point with band energies, 4 runs (20 atoms, 54 k-points): from 18 s (bands at 4 k-points) to 44 s (bands at 35 k-points) on 4 vCPUs, summing to 2.1 min.", "Our DFT code, HSE06 single point with band energies (20 atoms, 32 k-points, bands at 3 k-points): 3.2 min on 32 vCPUs (AMD EPYC).", "Our DFT code, r²SCAN DFPT Γ-point phonons, permittivity and Born charges with their ground state (20 atoms, 80 k-points, 400-point k-mesh for the density and further k-points of its own for the field's response): 4.5 min on 16 vCPUs (AMD EPYC).", "pydefect, finite-size charge corrections, 13 runs: 2 to 6 s each on 4 vCPUs, summing to 42 s.", "Its runs, timed or not, include those on the perfect crystal, and any on an element, but not those behind its hull of competing phases."]}}